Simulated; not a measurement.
{"formula": "Sc4TaIr5", "space_group": "P4/mmm", "property": "magnetic ground state among collinear orders", "method": {"name": "r²SCAN", "program": "dft", "known_error": "On metals with no moment on V to Ni or in an f shell in our tests, it told rightly whether a magnet has a net moment or is an antiferromagnet in 4 of 7, gave moments to 7 of 18 that have no magnetic order, and made weak magnets' moments several times too large. Its competing phases and elements may have used any of our builds. Put on one zero, their energies agreed within 0.13 meV per atom in nine of ten, but about one magnetic run in fifty ended in another state."}, "notes": ["The moments are spins alone, and a site's is that within a sphere whose radius is about 0.4 of its atom's shortest bond.", "A label such as Ir1 counts that element's sites, in the structure's order.", "The polarisation is averaged over about 0.1 eV.", "The values leave out spin–orbit coupling."], "caution": "Some of these results are doubtful; see the notes after them.", "structure": {"cell": {"a": 3.253, "c": 15.684}, "sites": [["Sc", "2g", 0, 0, 0.2007], ["Sc", "2g", 0, 0, 0.3998], ["Ta", "1a", 0, 0, 0], ["Ir", "1d", 0.5, 0.5, 0.5], ["Ir", "2h", 0.5, 0.5, 0.0942], ["Ir", "2h", 0.5, 0.5, 0.2983]], "relaxed_in": "r²SCAN", "starting_structure": "a calculated one from the Alexandria database"}, "values": {"magnetic_order": "ferrimagnetic", "kind_of_order_is_decided_in_this_method": false, "net_moment_μB_per_formula_unit": 0.16, "magnetisation_T": 0.011, "site_moments_μB": {"Ir1": -0.16, "Ir3": 0.16}, "spin_polarisation_at_fermi_level_percent": 3, "list_of_orders": [{"order": "weak moments (0.1 μB on Ir)", "energy_meV_per_magnetic_atom": 0}, {"order": "no moments", "energy_meV_per_magnetic_atom": 2.6}]}, "ground_state": {"method": "r²SCAN", "program": "dft", "energy_above_hull_meV_per_atom": 69}, "notes_on_the_results": {"notes": ["Another order lies about as low in the rougher runs, and the net moment is small, so the kind of order isn't decided.", "By their coarse meshes of k-points, the list's energies can be several meV off.", "In a separate calculation of its elastic constants at 0 K, a strain lowered the structure's energy, so it came out mechanically unstable. These values are for it undistorted.", "Spins are opposed in all of the Ir1–Ir3 pairs at 3.16 Å and in none of the Ir1–Ir1 pairs at 3.25 Å. DFT often gives a metal weak moments that the real one lacks, so this one's may not be real.", "This is the lowest state found from two collinear starts. The list's distances and energies, per magnetic atom, are from rougher runs with fewer k-points, on the structure relaxed from parallel spins. The atoms that count as magnetic here are 3/5 of the Ir."]}}